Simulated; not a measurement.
{"formula": "Ag2SnTe2S", "space_group": "Cmc2_1", "property": "point defect", "of": {"defect": "Ag vacancy"}, "method": {"name": "DD-RSH-CAM supercell at one k-point, with the atoms held where r²SCAN+rVV10 left them after a search in PBEsol, and corrected for its size", "program": "VASP 6.6.1, with our DFT code for the band gap and the permittivities, and pydefect 0.10.1 for the correction"}, "notes": ["Those differ slightly, which adds to the error of any difference between the runs, and can by itself fail a check.", "The remaining notes are on the crystal's structure and ground state.", "r²SCAN+rVV10 puts Cu's and Ag's filled d levels too high, so such a compound's gap is typically 0.6 to 1.1 eV too narrow, and can close."], "caution": "Some of these results are doubtful; see the notes after them.", "structure": {"cell": {"a": 13.343, "b": 7.507, "c": 7.085}, "sites": [["Ag", "8b", 0.1448, 0.1743, 0], ["Sn", "4a", 0, 0.3425, 0.4975], ["Te", "8b", 0.1694, 0.1762, 0.6142], ["S", "4a", 0, 0.3503, 0.1368]], "relaxed_in": "r²SCAN+rVV10", "starting_structure": "a calculated one from the Alexandria database"}, "values": {"host_band_gap_eV": 0.7, "stable_charges": [0, -1], "transition_levels": [{"charges": "0/-1", "above_valence_band_eV": null, "below_conduction_band_eV": null}]}, "ground_state": {"method": "r²SCAN+rVV10", "program": "our DFT code", "energy_above_hull_meV_per_atom": 72, "magnetic_order": "none"}, "notes_on_the_results": {"notes": ["Charges from +1 to −1 were calculated, in a supercell of 48 atoms whose images lie 10.3 Å apart. There, at one mean-value k-point, away from Γ, VASP relaxed six defect structures with PBEsol, and then, with r²SCAN+rVV10, the best at each charge that the defect held. A relaxation stops, often at its first step in the second functional, once it is predicted to gain under 4 meV more in the first or 8 meV in the second, and that gain is counted. One that runs out of steps may have up to 50 meV left. The size correction (after Kumagai and Oba) uses a static permittivity of 12.3 to 13.9 by axis, from our DFT code's perturbation theory with r²SCAN. That functional gives this crystal a direct gap of only 0.28 eV, so the permittivity is a rough one, from a coarse k-mesh that avoids the points of high symmetry.", "VASP then ran DD-RSH-CAM on two of the defect's structures and on the perfect cell, with the atoms held. Those are the states that were stable in r²SCAN or might become so, and the hybrid hasn't tested any other charge. The valence-band top is the perfect cell's highest level, moved by r²SCAN's step from its k-point to the true top, and the gap of 0.7 eV is DD-RSH-CAM's by our DFT code. These values leave out spin–orbit coupling, which narrows the ground state's gap by 0.04 eV. DD-RSH-CAM's share of exact exchange falls from 100% at short range to 8% at long range, which is the inverse of the crystal's electronic permittivity, and is half way between at 0.4 Å.", "A carrier that is widely spread in r²SCAN isn't shown to be localised in the hybrid. In so small a cell its exchange with itself and the size correction then make its level too deep, so that isn't settled. In our tests such acceptors came out 0.15 to 0.35 eV deeper than measured.", "As the Fermi level rises through the gap, the defect's charge goes from 0 to −1. (0/−1) isn't settled, and came out 0.08 eV above the valence-band top and 0.62 eV below the conduction-band bottom. No positive state was found to be stable in the gap.", "Counting from the valence-band top, the study from r²SCAN+rVV10's energies, in HSE06's gap of 0.6 eV, has (0/−1) shallow, about 0.066 eV from the valence-band top by a hydrogen-like model.", "At a charge of −1, its nearest S (at first 2.53 Å away) moves about 0.1 Å inwards, and its 3 nearest Te (at first 2.75 to 2.84 Å away) move about 0.3 Å inwards. At a charge of 0, with one unpaired electron and 66% of the atoms' spin on six Te, its nearest S (at first 2.53 Å away) moves about 0.05 Å inwards, and its 3 nearest Te (at first 2.75 to 2.84 Å away) move about 0.3 Å inwards."], "on_the_method": {"known_error": "This sort of defect wasn't checked systematically, but donors' levels deeper than 0.1 eV were 0.4 eV from measured ones on average, and anion vacancies' 0.2 eV."}}, "run_times": {"this_property": ["Our DFT code, r²SCAN DFPT permittivity and Born charges with their ground state (12 atoms, 120 k-points, further k-points of its own for the field's response): 3.5 min on 16 vCPUs (AMD EPYC).", "Our DFT code, RPA@r²SCAN dielectric matrix at one q-point with its ground state (12 atoms, 2 k-points, 1,480 empty bands, 150 eV screening cutoff): 47 s on 16 vCPUs (AMD EPYC).", "Our DFT code, DD-RSH-CAM single point, 2 runs (12 atoms, 48 k-points): 3.8 to 4.0 min each on 16 vCPUs (AMD EPYC).", "Our DFT code, DD-RSH-CAM's screened stand-in single point with band energies, 2 runs (12 atoms, 48 k-points): 4.9 min (bands at 3 k-points) and 5.5 min (bands at 4 k-points) on 16 vCPUs (AMD EPYC).", "Our DFT code, r²SCAN single point, 2 runs (12 atoms): 15 s (36 k-points) and 29 s (120 k-points) on 4 vCPUs (AMD EPYC).", "Our DFT code, r²SCAN single point with band energies (12 atoms, 72 k-points, bands at 85 k-points): 23 s on 16 vCPUs (AMD EPYC).", "Our DFT code, r²SCAN single point with band energies, 2 runs (12 atoms, 72 k-points): 23 s (bands at 4 k-points) and 27 s (bands at 12 k-points) on 4 vCPUs (AMD EPYC).", "Our DFT code, HSE06 single point with band energies, 2 runs (12 atoms, 48 k-points): 3.9 min (bands at 3 k-points) and 4.5 min (bands at 4 k-points) on 16 vCPUs (AMD EPYC).", "Our DFT code, HSE06 single point (12 atoms, 48 k-points): 3.8 min on 16 vCPUs (AMD EPYC).", "Our DFT code, r²SCAN single point with band energies (12 atoms, 64 k-points, bands at 4 k-points): 20 s on 4 vCPUs (AMD EPYC).", "Our DFT code, r²SCAN DFPT permittivity and Born charges with their ground state (12 atoms, 3×3×3 k-mesh): 4.3 min on 16 vCPUs (AMD EPYC).", "Our DFT code, r²SCAN DFPT Γ-point phonons with their ground state (12 atoms, 3×3×3 k-mesh): 34 min on 16 vCPUs (AMD EPYC).", "pydefect, finite-size charge corrections, 8 runs: 2 to 4 s each on 4 vCPUs (AMD EPYC), summing to 23 s.", "Its runs, timed or not, include those on the perfect crystal, and the semilocal search for the defect's structures."]}}